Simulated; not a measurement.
{"formula": "Ti3GaN", "space_group": "P4/mbm", "property": "plasma frequency and Fermi velocity", "method": {"name": "r²SCAN", "program": "The DFT code and BoltzTraP2 26.3.1", "known_error": "In our tests on 28 metals, its plasma frequencies missed the measured ones by 13% in the median and were mostly too high, most of all in the magnets Fe and FeSn, at 1.7 and 2.6 times the measured."}, "notes": ["BoltzTraP2 interpolated the bands from 156 irreducible k-points. The sums over the Fermi surface are at 300 K, without spin–orbit coupling. The plasma frequency is Drude's, unscreened. All electrons are taken to have one mean free path λ, which isn't calculated. Correlations that make electrons heavier are left out.", "These are the figures of the magnetic order that is given, and can change much with that order."], "caution": "The crystal's structure or ground state is in some doubt; see the notes after the results.", "values": {"plasma_frequency_eV": 2.39, "rms_fermi_velocity_1e5_m_per_s": 2.32, "resistivity_times_mean_free_path_1e-16_ohm_m2": 21.5, "lowest_plasma_frequency_eV": 2.23, "highest_plasma_frequency_eV": 2.66, "resistivity_times_mean_free_path_along_best_axis_1e-16_ohm_m2": 18.7, "resistivity_times_mean_free_path_along_worst_axis_1e-16_ohm_m2": 23.3, "spin_polarisation_of_current_percent": 0}, "structure": {"cell": {"a": 5.655, "c": 4.273}, "sites": [["Ti", "2a", 0, 0, 0], ["Ti", "4h", 0.2043, 0.7043, 0.5], ["Ga", "2d", 0, 0.5, 0], ["N", "2b", 0, 0, 0.5]], "relaxed_in": "r²SCAN", "starting_structure": "a calculated one from the Open Quantum Materials Database"}, "ground_state": {"method": "r²SCAN", "program": "dft", "energy_above_hull_meV_per_atom": 75, "magnetic_order": "ferromagnetic", "kind_of_order_is_decided_in_this_method": false}, "notes_on_the_results": {"notes": ["The plasma frequency is 2.23 eV in the ab plane and 2.66 along c, with a root mean square of 2.39.", "The resistivity times λ is 23.3 × 10⁻¹⁶ Ω m² in the ab plane and 18.7 along c, with a harmonic mean of 21.5.", "The mean plasma frequency is 1.68 eV for the majority spin and 1.69 eV for the minority spin, which add in squares. In these sums the two spins have 0.30 and 0.25 states per eV and atom, with root-mean-square velocities of 2.22 and 2.43 × 10⁵ m/s. With one relaxation time, the current's spin polarisation is 0%.", "The remaining notes are on the crystal's structure and ground state.", "The crystal lies 75 meV per atom above another structure of this formula, one from OQMD in space group Cmcm.", "The magnetic order is undecided, since the lowest states are too close to rank with confidence. DFT often gives a metal weak moments that the real one lacks, so this one's may not be real."]}, "run_times": {"this_property": ["r²SCAN single point with band energies, 3 runs (10 atoms, 768 k-points, spin-polarised): from 16 s (bands at 64 k-points) to 27 s (bands at 320 k-points) on 16 vCPUs (AMD EPYC), summing to 59 s.", "BoltzTraP2, band interpolation and Boltzmann transport, 2 runs (10 atoms, 18 bands): 5 s (64 irreducible k-points) and 5 s (156 irreducible k-points) on 4 vCPUs (Intel Xeon).", "Together these used 16 vCPU-minutes."]}}